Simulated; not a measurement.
{"formula": "WMoTe2Se2", "space_group": "P-6m2", "property": "point defect", "of": {"defect": "interstitial H"}, "method": {"name": "r²SCAN+rVV10 supercell at one k-point, searched from several starting structures in PBEsol, corrected for its size, and set against HSE06's band edges", "program": "VASP 6.6.1, with our DFT code for the band edges and the permittivity, and pydefect 0.10.1 for the correction", "known_error": "Hydrogen's levels were 0.07 eV from measured ones on average in eight semiconductors; formation energies were 0.5 eV off for Schottky and Frenkel pairs, nearly all in halides, and a like calculation of neutral oxygen vacancies was 0.8 eV off."}, "notes": ["Charges from +1 to −1 were calculated, in a supercell of 54 atoms whose images lie 10.2 Å apart. There, at one mean-value k-point, away from Γ, VASP relaxed twelve defect structures with PBEsol, and then, with r²SCAN+rVV10, the best at each charge that the defect held. A relaxation stops, often at its first step in the second functional, once it is predicted to gain under 4 meV more in the first or 8 meV in the second, and that gain is counted. One that runs out of steps may have up to 50 meV left. The size correction (after Kumagai and Oba) uses a static permittivity of 7.5 to 18.2 by axis.", "H₂ is taken as no richer than at 1000 K and 1 bar, and all else is at 0 K.", "Only its likeliest places were calculated, so a lower one may have been missed. Only the nearest neighbours are listed, so longer bonds may be left out.", "The remaining notes are on the crystal's structure and ground state.", "Without spin–orbit coupling, a narrow gap in r²SCAN+rVV10 of a compound of Sb, Te, Hg or Tl can be too wide as well as too narrow.", "With spin–orbit coupling a gap in r²SCAN+rVV10 is usually too narrow, so it needn't be nearer the real one than the gap without."], "caution": "Some of these results are doubtful; see the notes after them.", "values": {"host_band_gap_eV": 1.06, "stable_charges": [1, 0], "transition_levels": [{"charges": "+1/0", "above_valence_band_eV": 1.02, "below_conduction_band_eV": 0.03, "kind": "shallow donor"}], "formation_energy_with_fermi_level_at_valence_band_top_eV": {"+1": 0.29, "0": 1.31}, "formation_energy_with_fermi_level_in_mid_gap_eV": 0.82, "growth_for_these_energies": {"favours_the_defect": "most", "chemical_potentials_from_elements_at_0_K_eV": {"H": -0.71}, "in_equilibrium_with": ["H₂ gas at 1000 K and 1 bar"]}}, "structure": {"cell": {"a": 3.412, "c": 13.708}, "sites": [["W", "1a", 0, 0, 0], ["Mo", "1d", "1/3", "2/3", 0.5], ["Te", "2g", 0, 0, 0.3655], ["Se", "2h", "1/3", "2/3", 0.1187]], "relaxed_in": "r²SCAN+rVV10", "starting_structure": "a calculated one from the Alexandria database"}, "ground_state": {"method": "r²SCAN+rVV10", "program": "our DFT code", "energy_above_hull_meV_per_atom": 35, "magnetic_order": "none"}, "notes_on_the_results": {"notes": ["Aligned by the mean electrostatic potential, HSE06's valence-band top lies 0.18 eV below r²SCAN+rVV10's, and its conduction-band bottom 0.11 eV above r²SCAN+rVV10's, whose gap is 0.76 eV with the supercell's settings. These values leave out spin–orbit coupling, which narrows the ground state's gap by 0.13 eV. Unless it is said below, a deep level stays put while those edges move, so its depth changes by that edge's shift.", "The level (+1/0) is shallow: no deeper state of its electron was found by a search that began in PBEsol, and a hydrogen-like model with a calculated band mass of 0.46 free-electron masses binds it by roughly 0.034 eV.", "At a charge of +1, it has 3 Mo at 1.95 Å.", "With the Fermi level at the valence-band top, the formation energy is 3.19 eV at a charge of −1. By these runs that charge is never stable, and in a larger cell the defect may not keep it."]}, "run_times": {"this_property": ["Our DFT code, r²SCAN single point, 2 runs (6 atoms): 8 s (98 k-points) and 11 s (363 k-points) on 4 vCPUs (AMD EPYC).", "Our DFT code, r²SCAN single point with band energies, 2 runs (6 atoms, 243 k-points): 10 s (bands at 18 k-points) and 21 s (bands at 98 k-points) on 4 vCPUs (AMD EPYC).", "Our DFT code, HSE06 single point with band energies (6 atoms, 128 k-points, bands at 3 k-points): 1.7 min on 16 vCPUs (Intel Xeon).", "Our DFT code, HSE06 single point (6 atoms, 128 k-points): 29 s on 16 vCPUs (AMD EPYC).", "Our DFT code, r²SCAN single point with band energies (6 atoms, 243 k-points, bands at 4 k-points): 10 s on 4 vCPUs (Intel Xeon).", "Our DFT code, r²SCAN DFPT Γ-point phonons, permittivity and Born charges with their ground state (6 atoms, 363 k-points, further k-points of its own for the field's response): 38 s on 16 vCPUs (AMD EPYC).", "pydefect, finite-size charge corrections, 12 runs: 2 to 5 s each on 4 vCPUs (AMD EPYC), summing to 32 s.", "Its runs, timed or not, include those on the perfect crystal, and any on an element, but not those behind its hull of competing phases."]}}